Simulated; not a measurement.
{"series": "Crystals of Ru and Si", "what_changes": "the composition, and with it the structure", "about": "These values are gathered from the members' own records, and the series may have further members that aren't given here. A pair of members is compared in the methods that have both. The methods disagree on it if two put it in opposite orders, each by more than any stated margin, and it's otherwise too close to tell if one is within that margin. Signs are counted likewise. A percentage is null where the mean size is within the margin. Agreement between methods doesn't show that they're right.", "quantities": [{"quantity": "the static energy of formation from the elements, in eV an atom", "methods_and_checks": ["Plane-wave PAW DFT, with no Hubbard U or spin–orbit coupling. rev-vdW-DF2 made the structures, and the other functionals are single points on those. Each energy had a search for lower electronic states, and is extrapolated to no smearing. optB88-vdW is close kin to rev-vdW-DF2, so their agreement shows little, and RPBE has no dispersion, which leaves layered and molecular crystals strained or unbound. Against 26 measured enthalpies of formation of silicides and aluminides, the mean absolute error was 0.032 eV an atom (5.9% of the mean size) in rev-vdW-DF2, 0.046 (8.6%) in r²SCAN+rVV10, 0.049 (9.1%) in optB88-vdW and 0.026 (4.8%) in RPBE. In rev-vdW-DF2, 226 differences between them of over 0.1 eV an atom (0.29 on average) were 15% off, and 100% had the right sign. So rev-vdW-DF2 met our pass mark (0.07 eV an atom and 15%, with differences under 50% off and 85% right in sign). Other solids weren't checked."], "members": [{"member": "Ru2Si in Pnma (62)", "rev-vdW-DF2": -0.353, "r²SCAN+rVV10": -0.405, "optB88-vdW": -0.301, "RPBE": -0.377}, {"member": "Ru5Si3 in Pbam (55)", "rev-vdW-DF2": -0.4, "r²SCAN+rVV10": -0.462, "optB88-vdW": -0.339, "RPBE": -0.425}, {"member": "Ru4Si3 in Pnma (62)", "rev-vdW-DF2": -0.489, "r²SCAN+rVV10": -0.562, "optB88-vdW": -0.414, "RPBE": -0.515}, {"member": "RuSi in Pm-3m (221)", "rev-vdW-DF2": -0.578, "r²SCAN+rVV10": -0.662, "optB88-vdW": -0.477, "RPBE": -0.604}, {"member": "Ru2Si3 in Pbcn (60)", "rev-vdW-DF2": -0.579, "r²SCAN+rVV10": -0.628, "optB88-vdW": -0.506, "RPBE": -0.596}], "agreement": {"margin": 0.01, "all methods": {"on_each_member's_sign": {"agree": 5, "disagree": 0}, "on_each_pair's_order": {"agree": 9, "disagree": 1}}, "r²SCAN+rVV10 against rev-vdW-DF2": {"on_each_member's_sign": {"agree": 5, "disagree": 0}, "on_each_pair's_order": {"agree": 9, "disagree": 0, "too_close_to_tell": 1}, "mean_difference": -0.064, "mean_absolute_difference_as_percent_of_the_mean_size": 13.3, "mean_absolute_difference_in_changes_between_members_as_percent_of_their_mean_size": 14.4}, "optB88-vdW against rev-vdW-DF2": {"on_each_member's_sign": {"agree": 5, "disagree": 0}, "on_each_pair's_order": {"agree": 9, "disagree": 0, "too_close_to_tell": 1}, "mean_difference": 0.0724, "mean_absolute_difference_as_percent_of_the_mean_size": 15.1, "mean_absolute_difference_in_changes_between_members_as_percent_of_their_mean_size": 17.8}, "RPBE against rev-vdW-DF2": {"on_each_member's_sign": {"agree": 5, "disagree": 0}, "on_each_pair's_order": {"agree": 9, "disagree": 0, "too_close_to_tell": 1}, "mean_difference": -0.0236, "mean_absolute_difference_as_percent_of_the_mean_size": 4.9, "mean_absolute_difference_in_changes_between_members_as_percent_of_their_mean_size": 3.2}}}]}